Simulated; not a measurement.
{"step": "acac* + CH3OH* → Hacac* + CH3O*", "abbreviations": {"Hacac": "acetylacetone (enol), C5H8O2", "acac": "acetylacetonate, C5H7O2"}, "face": "Rh(211)", "about": "Part of a network of reactions for the thermal atomic layer deposition of Rh on itself. The slab was cut from the crystal at rev-vdW-DF2's lattice (a = 3.811 Å), and is 8.4 Å thick, with its lowest 50% of atoms held. It has (111) terraces three atoms wide, between (100) steps. In rev-vdW-DF2's tests of this slab with Cl, CO and an adatom, a finer k-mesh than the energies' moved an energy of adsorption by up to 0.02 eV (1.3%), a wider cell (where the site was the same) by 0.006 eV (0.4%), and more held layers by 0.03 eV (1.7%), where the percentages are of those energies' mean size. The clean slab has no moment in rev-vdW-DF2, but r²SCAN+rVV10 has a magnetic state that is 2 meV an atom lower, which isn't used.", "method": "Plane-wave PAW DFT in our DFT code. rev-vdW-DF2 made the structures and vibrations, from starts that learned potentials proposed, and r²SCAN+rVV10, optB88-vdW and RPBE are single points on those structures. optB88-vdW is close kin to rev-vdW-DF2, so their agreement shows little, and RPBE has no dispersion, so it binds large fragments too weakly. A star marks what is adsorbed. Each fragment is alone in its cell on a clean face, where a film that grows is crowded and rough. Energies are electronic, with no zero-point energy unless they say so. The slab is Rh72, with its lowest 36 atoms held, in a cell of 1.07 nm² by 25 Å, with a dipole correction. Its k-mesh is 2×2 shifted for structures and 3×3 for energies, which are extrapolated from a Gaussian smearing of 0.2 eV. Each energy had a search for lower electronic states. rev-vdW-DF2's also tested for a magnet, and the other methods have spin only where it found one. Wavenumbers are with the slab held still, so by the reduced mass the stretch of a bond to one of its atoms is too low, by up to about half where that atom is much the lighter. Reactants and products are each at their lowest found, and apart, from runs that aren't among those timed here. Atoms count as bonded within 1.22 times the sum of their covalent radii plus 0.1 Å, and hollows of different stacking aren't told apart.", "search": "The learned potential PET-MAD began 18 scans and 40 guesses with the bonds half made, and refined the lowest, which it also tried at 24 other places. Another learned potential climbed from 32 copies of the lowest tops. DFT tried 3 of the lowest paths, and a lower one may exist. Moves between sites and conformers are taken to be faster than the step. One calculator jumped between all these structures, which is the likely cause of any warning on its trajectory's energy.", "known_errors": ["Against 15 barriers of small molecules on Ru, Rh, Ir and NiAl, derived from measurements (three are those of functionals that match molecular beams, one of them RPBE), the mean absolute error was 0.41 eV (46% of the mean size) in rev-vdW-DF2, 0.50 (55%) in r²SCAN+rVV10, 0.35 (39%) in optB88-vdW and 0.16 (18%) in RPBE. On average rev-vdW-DF2 put the 7 from the gas 0.56 eV (77%) too low, the 5 splittings on the surface 0.29 eV (31%) too low and the 3 recombinations 0.28 eV (22%) too high. In rev-vdW-DF2, 29 differences between them of over 0.2 eV (0.87 on average) were 58% off, and 86% had the right sign. So rev-vdW-DF2 missed our pass mark (0.2 eV and 25%, with differences under 50% off and 85% right in sign). RPBE met it. Trends between faces are barely tested. No measured case had a halogen, a precursor or a large ligand, or was on Mo or a silicide.", "A random 162 steps were searched again on PET-MAD alone, about three times as hard and from another seed. In rev-vdW-DF2 its top was over 0.1 eV lower (about 14% of a typical barrier) in 24, and that much higher in 11. Only 10 of the lower ones were converged saddles that lead to the products, and those were at most 0.5 eV lower.", "As a test of the program alone, VASP made r²SCAN+rVV10 single points on the same structures for 1099 steps of smaller fragments without spin. Its barriers differed from our DFT code's by a mean 0.004 eV (0.6% of their mean size), and by at most 0.03."], "outcome": "The top is a saddle that was converged on DFT's forces, with a negative curvature along its mode. DFT relaxations from its two sides gave the structures before and after it. Those could stop at 0.05 eV/Å, so either may be a shelf and no true minimum.", "top_above_the_reactants_eV": {"rev-vdW-DF2": 0.34, "r²SCAN+rVV10": 0.33, "optB88-vdW": 0.33, "RPBE": 0.78, "range": "0.45 eV, 101% of their mean size (0.01 eV without RPBE)"}, "reaction_energy_eV": {"rev-vdW-DF2": -0.26, "r²SCAN+rVV10": -0.26, "optB88-vdW": -0.23, "RPBE": -0.19, "range": "0.07 eV, 30% of their mean size (0.03 eV without RPBE)", "signs": "agree"}, "rates": {"about": "By transition-state theory, at kT/h over the highest in free energy of the top and the two sides, with no tunnelling, diffusion or count of equivalent paths. Where two fragments meet, a constant is per site, and is to be multiplied by both coverages. The adsorbate's atoms vibrate harmonically on a rigid slab, with imaginary modes and those under 50 cm⁻¹ raised to that, which understates the entropy of what is loosely bound.", "°C": [200, 300, 400], "forward": {"rev-vdW-DF2_zero_point_change_to_the_top_eV": -0.1, "rev-vdW-DF2_prefactor_over_the_top_at_300_°C_per_s": "3.7e+11", "log10_rate_constant_per_s": {"rev-vdW-DF2": [9.1, 9.5, 9.8], "r²SCAN+rVV10": [9.2, 9.6, 9.9], "optB88-vdW": [9.2, 9.6, 9.9], "RPBE": [4.4, 5.6, 6.5], "range": [4.8, 4.0, 3.4], "range_without_RPBE": [0.1, 0.1, 0.1]}}, "backward": {"rev-vdW-DF2_zero_point_change_to_the_top_eV": -0.11, "rev-vdW-DF2_prefactor_over_the_top_at_300_°C_per_s": "4.3e+12", "log10_rate_constant_per_s": {"rev-vdW-DF2": [7.4, 8.3, 9.0], "r²SCAN+rVV10": [7.5, 8.5, 9.1], "optB88-vdW": [7.8, 8.7, 9.3], "RPBE": [3.4, 5.1, 6.2], "range": [4.4, 3.6, 3.1], "range_without_RPBE": [0.4, 0.4, 0.3]}}}, "in_rev-vdW-DF2": {"apart": {"acac*": "O to 1 Rh (×2); C to 1 Rh (×2)", "CH3OH*": "O to 1 Rh", "Hacac*": "C to 1 Rh (×3); O to 1 Rh", "CH3O*": "O to 2 Rh"}, "along_the_path": {"before": {"eV_against_the_top_on_the_structures_mesh": -0.32, "parting_O19–H20_Å": 1.0, "forming_O14–H20_Å": 1.69, "bonded": "O to 1 Rh (×3); C to 1 Rh (×2)"}, "top": {"eV_against_the_top_on_the_structures_mesh": 0.0, "parting_O19–H20_Å": 1.29, "forming_O14–H20_Å": 1.15, "bonded": "O to 1 Rh (×2); C to 1 Rh (×2); O to 2 Rh"}, "after": {"eV_against_the_top_on_the_structures_mesh": -0.01, "parting_O19–H20_Å": 1.46, "forming_O14–H20_Å": 1.06, "bonded": "O to 1 Rh (×2); C to 1 Rh (×2); O to 2 Rh"}}, "at_the_top": {"bonds_to_the_slab_Å": {"O6–Rh(s)": [2.1], "C7–Rh(s)": [2.16], "C9–Rh(s)": [2.13], "O14–Rh(s)": [2.22], "O19–Rh(s)": [2.28, 2.31]}, "own_bonds_Å": {"C1–C5": 1.5, "C5–O6": 1.29, "C5–C7": 1.44, "C7–C9": 1.44, "C9–C10": 1.5, "C9–O14": 1.39, "C15–O19": 1.43, "O14–H20": 1.15}, "bader_charge_e": -0.69, "bader_charges_e": {"C1": -0.0, "C5": 0.77, "O6": -1.09, "C7": -0.1, "C9": 0.46, "C10": 0.02, "O14": -1.06, "C15": 0.47, "O19": -1.05}, "work_function_eV": {"clean": 5.15, "with_it": 4.41}, "d_band_centre_of_the_bonded_atoms_when_clean_eV": -1.7, "largest_move_of_a_slab_atom_Å": 0.13, "wavenumbers_cm-1": "407i 37 63 72 96 103 114 121 174 210 216 227 233 260 268 276 324 355 385 466 522 555 583 757 797 856 914 964 982 986 997 1016 1108 1118 1133 1199 1255 1324 1345 1349 1382 1390 1396 1402 1409 1412 1428 1431 1461 1504 2793 2891 2919 2932 2970 2979 2985 3036 3052 3058", "structure_Å": "C1 0.00 0.00 2.45; H2 -0.37 0.38 3.42; H3 1.09 -0.11 2.49; H4 -0.26 0.75 1.68; C5 -0.70 -1.29 2.15; O6 -1.99 -1.25 2.05; C7 0.10 -2.48 2.02; H8 1.18 -2.33 2.08; C9 -0.34 -3.85 2.03; C10 -1.62 -4.32 2.68; H11 -1.41 -4.65 3.71; H12 -2.35 -3.50 2.71; H13 -2.07 -5.16 2.12; O14 0.69 -4.78 2.05; C15 -0.85 -7.81 1.96; H16 -1.77 -7.37 2.37; H17 -0.19 -8.13 2.79; H18 -1.11 -8.70 1.36; O19 -0.16 -6.85 1.15; H20 0.26 -5.82 1.79; Rh(s) -2.64 -1.46 0.07; Rh(s) -0.51 -3.11 0.04; Rh(s) 1.59 -4.77 0.02; Rh(s) -0.91 -5.74 -0.69; Rh(s) 1.18 -7.40 -0.66"}}, "run_times": ["a search for a fragment's poses with the learned potential PET-MAD (86 atoms): 1,027 s on 16 vCPUs (Intel Xeon).", "a search for a step's saddles with the learned potential PET-MAD (92 atoms): 1,407 s on 16 vCPUs (AMD EPYC).", "rev-vdW-DF2 search for a saddle and its ends in our DFT code, with the learned potential PET-MAD choosing the steps, 2 runs (92 atoms): 557 to 3,472 s each on 16 vCPUs (AMD EPYC).", "rev-vdW-DF2 relaxation of a slab in our DFT code (72 atoms): 34 s on 16 vCPUs (AMD EPYC).", "rev-vdW-DF2 single point on a slab in our DFT code, with a search for lower electronic states, 3 runs (72 to 92 atoms): 25 to 570 s each on 16 vCPUs (AMD EPYC, Intel Xeon).", "r²SCAN+rVV10 single point on a slab in our DFT code, with a search for lower electronic states, 2 runs (72 to 92 atoms): 122 to 162 s each on 16 vCPUs (AMD EPYC).", "optB88-vdW single point on a slab in our DFT code, with a search for lower electronic states, 2 runs (72 to 92 atoms): 38 to 194 s each on 16 vCPUs (AMD EPYC, Intel Xeon).", "RPBE single point on a slab in our DFT code, with a search for lower electronic states, 2 runs (72 to 92 atoms): 29 to 64 s each on 16 vCPUs (AMD EPYC, Intel Xeon).", "searches for saddles and their ends with a learned potential, and not DFT (92 atoms): 19 s on one shared H100.", "rev-vdW-DF2 force constants of an adsorbate by finite differences in our DFT code, 4 runs (92 atoms): 546 to 1,224 s each on 16 vCPUs (AMD EPYC, Intel Xeon)."]}